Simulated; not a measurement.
{"material": "amorphous Ta₀.₉Sr₀.₁O₂.₃₅ on GaAs", "family": "amorphous insulators on silicon, germanium and other cubic channels", "design": {"channel": "GaAs", "host": "Ta", "guest": "Sr", "share": 0.1, "nitrogen": 0}, "what": "one periodic stack of amorphous Ta₀.₉Sr₀.₁O₂.₃₅ and GaAs(001), with two interfaces", "formula": "Ga48Sr4Ta34As40O101", "method": "A stack is periodic, with two abrupt interfaces on GaAs(001), and has no native oxide, interlayer, hydrogen or fixed charge. Both of the channel's faces end in Ga. The insulator has just enough extra anions to take the electrons of the faces' cut bonds. The insulator was melted and quenched between the faces by the learned potential PET-MAD, with every mass set to 25 u, under restraints that keep the channel whole, its back bonds free of anions, the anions apart and the film unpolarised. Then r²SCAN relaxed it for up to about eight steps at one k-point, with the channel's inner planes held, and lined up the two sides by the potentials at their atoms. The insulator's edges are medians over 6 cells of the glass alone, which PET-MAD quenched and r²SCAN relaxed. They are from PBE0 with 1/ε∞ of exact exchange, in one snapshot of PET-MAD's zero-point and 300 K vibrations. The channel's edges are HSE06's at r²SCAN's lattice, with the valence edge raised as spin–orbit coupling raises r²SCAN's. The code is our DFT code, but for the channel's lattice and spin–orbit shift and the glass's ε∞, which are VASP's.", "check_against_measurements": {"summary": "This method failed its check, against internal photoemission from one group on 12 channels and photoemission from seven groups on silicon. Between channels, a change in the insulator's conduction edge over the channel's valence edge was 0.68 eV off (root mean square), where 0.5 was allowed and predicting no change gives 0.70. A change of insulator was 0.69 eV off for electrons, against 0.64, and 0.87 for holes, against 0.92. Without silica, both were about twice as far off as predicting no change. Against internal photoemission, the conduction edges of insulators other than silica lay 0.5 eV too low on silicon, on average, and 0.5 eV too high on germanium. Barriers for holes were 0.7 eV too high on average, and Al₂O₃'s and HfO₂'s on silicon 0.9 to 2.3 eV too high. Nine of the alloy channels weren't compared, SiGe among them. The channel's gap, which the barrier for electrons subtracts, is unchecked, as are the density, the permittivity and the bonds.", "properties": {}}, "caveats": ["The potential feels no long-range field, and it sets where the ions near the interface end up, and so the interface's dipole. Melting eight pairs again in r²SCAN moved their mean barriers by up to 0.7 eV, and the standard errors leave that out.", "A stack has a gap if r²SCAN gives it over 0.3 eV at its one k-point. The others are averaged in, and the mean is unsound if they are the majority.", "By our own rule, a cell is partly crystallised if its cations' strongest Bragg peak is over half a perfect crystal's. Glassy ones have 0.15 to 0.4 of it, and some lie between.", "The hybrid's gaps of these glasses can miss those of real films by about 2 eV either way. Silica's is 9.9 eV against a measured 8.9 (Afanas'ev and Stesmans, 2000)."], "this_stack": {"electron_barrier_ev": 1.144, "hole_barrier_ev": 3.357, "r2scan_gap_at_one_k_point_ev": 1.773}, "mean_of_all_stacks": {"electron_barrier_ev": 1.074, "hole_barrier_ev": 3.429, "percent_with_a_gap": 100.0}, "partly_crystallised": false, "strongest_bragg_peak_of_the_cations": 0.252, "mean_atom_of_the_channel_faces": {"bonds_to_insulator_anions": 2.062, "bonds_to_insulator_cations": 0.062, "bonds_along_the_face": 0.0, "share_with_under_four_bonds": 0.0}, "largest_force_left_ev_angstrom": 0.071, "quench_ps": 13.8, "structure_from_learned_potential": {"lattice_angstrom": [[11.336, 0.0, 0.0], [0.0, 11.336, 0.0], [0.0, 0.0, 34.222]], "sites_fractional": [["Ga", 0.9729, 0.979, 0.4212], ["Ga", 0.2878, 0.2777, 0.4069], ["Ga", 0.977, 0.4733, 0.4141], ["Ga", 0.2499, 0.7499, 0.4108], ["Ga", 0.5543, 0.0551, 0.4173], ["Ga", 0.7559, 0.2552, 0.4092], ["Ga", 0.4819, 0.4903, 0.4194], ["Ga", 0.7732, 0.7696, 0.4161], ["As", 0.128, 0.3782, 0.3728], ["As", 0.3947, 0.1288, 0.3719], ["As", 0.1237, 0.8855, 0.3758], ["As", 0.381, 0.6257, 0.3736], ["As", 0.6263, 0.3894, 0.374], ["As", 0.8842, 0.1222, 0.3736], ["As", 0.6309, 0.8839, 0.377], ["As", 0.8799, 0.6272, 0.3746], ["Ga", 0.0044, 0.2494, 0.3317], ["Ga", 0.2546, 0.0047, 0.3329], ["Ga", 0.006, 0.7536, 0.3327], ["Ga", 0.2525, 0.5051, 0.3314], ["Ga", 0.5089, 0.2589, 0.3309], ["Ga", 0.7535, 0.0016, 0.3323], ["Ga", 0.5056, 0.7563, 0.3334], ["Ga", 0.7526, 0.5066, 0.3319], ["As", 0.125, 0.125, 0.2899], ["As", 0.375, 0.375, 0.2899], ["As", 0.125, 0.625, 0.2899], ["As", 0.375, 0.875, 0.2899], ["As", 0.625, 0.125, 0.2899], ["As", 0.875, 0.375, 0.2899], ["As", 0.625, 0.625, 0.2899], ["As", 0.875, 0.875, 0.2899], ["Ga", 0.0, 0.0, 0.2484], ["Ga", 0.25, 0.25, 0.2484], ["Ga", 0.0, 0.5, 0.2484], ["Ga", 0.25, 0.75, 0.2484], ["Ga", 0.5, 0.0, 0.2484], ["Ga", 0.75, 0.25, 0.2484], ["Ga", 0.5, 0.5, 0.2484], ["Ga", 0.75, 0.75, 0.2484], ["As", 0.125, 0.375, 0.207], ["As", 0.375, 0.125, 0.207], ["As", 0.125, 0.875, 0.207], ["As", 0.375, 0.625, 0.207], ["As", 0.625, 0.375, 0.207], ["As", 0.875, 0.125, 0.207], ["As", 0.625, 0.875, 0.207], ["As", 0.875, 0.625, 0.207], ["Ga", 0.0, 0.25, 0.1656], ["Ga", 0.25, 0.0, 0.1656], ["Ga", 0.0, 0.75, 0.1656], ["Ga", 0.25, 0.5, 0.1656], ["Ga", 0.5, 0.25, 0.1656], ["Ga", 0.75, 0.0, 0.1656], ["Ga", 0.5, 0.75, 0.1656], ["Ga", 0.75, 0.5, 0.1656], ["As", 0.125, 0.125, 0.1242], ["As", 0.375, 0.375, 0.1242], ["As", 0.125, 0.625, 0.1242], ["As", 0.375, 0.875, 0.1242], ["As", 0.625, 0.125, 0.1242], ["As", 0.875, 0.375, 0.1242], ["As", 0.625, 0.625, 0.1242], ["As", 0.875, 0.875, 0.1242], ["Ga", 0.9975, 0.0015, 0.0837], ["Ga", 0.2448, 0.2566, 0.0816], ["Ga", 0.9943, 0.5028, 0.0803], ["Ga", 0.2518, 0.749, 0.0828], ["Ga", 0.5005, 0.9998, 0.0828], ["Ga", 0.7536, 0.2511, 0.082], ["Ga", 0.4958, 0.5018, 0.0829], ["Ga", 0.7559, 0.7502, 0.0833], ["As", 0.1199, 0.3833, 0.0369], ["As", 0.3673, 0.1275, 0.0427], ["As", 0.1246, 0.8776, 0.0435], ["As", 0.363, 0.6184, 0.0394], ["As", 0.6335, 0.3904, 0.043], ["As", 0.8817, 0.1229, 0.0391], ["As", 0.6179, 0.8583, 0.0465], ["As", 0.8791, 0.6374, 0.0364], ["Ga", 0.0294, 0.2277, 0.9974], ["Ga", 0.2374, 0.9967, 0.9988], ["Ga", 0.0182, 0.7619, 0.9953], ["Ga", 0.2136, 0.537, 0.9926], ["Ga", 0.5108, 0.2551, 0.0087], ["Ga", 0.7278, 0.0015, 0.0097], ["Ga", 0.4834, 0.7284, 0.9942], ["Ga", 0.7135, 0.5503, 0.9998], ["O", 0.1852, 0.6701, 0.8262], ["O", 0.8091, 0.8329, 0.6037], ["Ta", 0.9704, 0.9147, 0.9048], ["O", 0.8893, 0.236, 0.6516], ["O", 0.0932, 0.5631, 0.7464], ["Ta", 0.6784, 0.0269, 0.6862], ["O", 0.4477, 0.6902, 0.5945], ["O", 0.4404, 0.895, 0.9895], ["O", 0.5521, 0.5199, 0.5482], ["O", 0.1554, 0.663, 0.4431], ["Ta", 0.1245, 0.6145, 0.4937], ["Ta", 0.7271, 0.2907, 0.6399], ["Ta", 0.3186, 0.7577, 0.5677], ["O", 0.187, 0.5367, 0.6773], ["O", 0.1684, 0.3379, 0.7574], ["Ta", 0.7828, 0.5017, 0.9012], ["O", 0.6857, 0.9511, 0.9569], ["O", 0.2827, 0.9146, 0.5859], ["O", 0.9928, 0.2191, 0.846], ["Ta", 0.5362, 0.5351, 0.6022], ["O", 0.7423, 0.2038, 0.5921], ["Ta", 0.5041, 0.2616, 0.907], ["O", 0.7677, 0.4856, 0.9532], ["Ta", 0.8663, 0.8367, 0.6521], ["Ta", 0.2361, 0.4628, 0.7313], ["Ta", 0.2192, 0.1321, 0.9208], ["O", 0.6599, 0.5955, 0.877], ["Ta", 0.524, 0.5232, 0.8546], ["O", 0.6581, 0.1606, 0.4364], ["O", 0.7992, 0.7196, 0.6838], ["O", 0.6419, 0.19, 0.672], ["O", 0.0735, 0.7844, 0.8934], ["O", 0.0297, 0.9181, 0.565], ["Ta", 0.2518, 0.4233, 0.6463], ["O", 0.6801, 0.7229, 0.5343], ["O", 0.5736, 0.5728, 0.7203], ["O", 0.4448, 0.6566, 0.8316], ["O", 0.5464, 0.2217, 0.5326], ["Ta", 0.1202, 0.3538, 0.5476], ["O", 0.1883, 0.8766, 0.7934], ["O", 0.5984, 0.3804, 0.884], ["O", 0.2711, 0.0456, 0.8765], ["O", 0.8712, 0.8712, 0.4421], ["Ta", 0.0982, 0.2821, 0.8075], ["O", 0.6031, 0.9265, 0.6545], ["O", 0.0786, 0.4652, 0.8674], ["O", 0.8396, 0.9882, 0.6749], ["Ta", 0.0379, 0.1878, 0.6328], ["Sr", 0.4128, 0.3711, 0.5075], ["O", 0.2272, 0.9171, 0.9482], ["O", 0.1615, 0.1348, 0.9769], ["O", 0.0259, 0.814, 0.6468], ["O", 0.3251, 0.3706, 0.6936], ["O", 0.802, 0.2423, 0.5063], ["Ta", 0.8947, 0.379, 0.4942], ["Ta", 0.4291, 0.9944, 0.8636], ["O", 0.5201, 0.9304, 0.9086], ["Ta", 0.7005, 0.9893, 0.8986], ["O", 0.5178, 0.5397, 0.4701], ["Ta", 0.3811, 0.9206, 0.4881], ["O", 0.027, 0.037, 0.4689], ["O", 0.3821, 0.0974, 0.9447], ["O", 0.6376, 0.6079, 0.6404], ["O", 0.6338, 0.9857, 0.8496], ["Sr", 0.6054, 0.8614, 0.5836], ["O", 0.2317, 0.4447, 0.949], ["O", 0.3793, 0.375, 0.4363], ["O", 0.3198, 0.8197, 0.875], ["O", 0.1986, 0.4685, 0.5159], ["O", 0.6177, 0.3884, 0.614], ["O", 0.6322, 0.7164, 0.781], ["O", 0.9349, 0.9255, 0.7658], ["O", 0.9401, 0.2532, 0.9543], ["O", 0.4982, 0.3128, 0.9587], ["O", 0.3838, 0.4661, 0.8779], ["O", 0.0073, 0.6965, 0.5147], ["O", 0.8409, 0.0861, 0.8986], ["O", 0.1439, 0.6784, 0.9715], ["O", 0.6484, 0.9941, 0.7362], ["O", 0.3571, 0.5152, 0.7604], ["Ta", 0.6517, 0.6029, 0.4996], ["O", 0.3824, 0.7084, 0.9484], ["O", 0.0345, 0.2654, 0.4989], ["Ta", 0.9522, 0.5437, 0.7716], ["O", 0.1801, 0.4175, 0.5945], ["O", 0.9093, 0.6015, 0.8942], ["O", 0.7616, 0.4274, 0.673], ["O", 0.8224, 0.5566, 0.7378], ["O", 0.2491, 0.0056, 0.5036], ["O", 0.1056, 0.1252, 0.7868], ["O", 0.2207, 0.3231, 0.8385], ["Sr", 0.7298, 0.8976, 0.7917], ["O", 0.325, 0.2687, 0.9065], ["Ta", 0.5144, 0.0096, 0.9611], ["O", 0.2057, 0.6082, 0.8983], ["O", 0.954, 0.6387, 0.8164], ["Ta", 0.5084, 0.6224, 0.7717], ["O", 0.6141, 0.139, 0.9196], ["O", 0.8452, 0.3535, 0.8871], ["O", 0.9676, 0.3943, 0.7916], ["O", 0.5946, 0.1096, 0.999], ["O", 0.148, 0.2839, 0.6556], ["O", 0.2578, 0.698, 0.5204], ["Ta", 0.9463, 0.2229, 0.9001], ["O", 0.7666, 0.4841, 0.5036], ["O", 0.008, 0.4952, 0.4673], ["O", 0.2192, 0.1871, 0.4459], ["O", 0.098, 0.035, 0.6361], ["O", 0.4699, 0.1527, 0.8613], ["O", 0.9622, 0.8662, 0.9573], ["O", 0.7013, 0.006, 0.5384], ["Ta", 0.0626, 0.629, 0.8634], ["Ta", 0.7124, 0.5754, 0.6915], ["Ta", 0.6932, 0.167, 0.54], ["Ta", 0.3115, 0.7783, 0.8151], ["O", 0.5605, 0.4813, 0.804], ["O", 0.1821, 0.7239, 0.597], ["O", 0.8122, 0.8637, 0.8926], ["O", 0.866, 0.3564, 0.4358], ["O", 0.9674, 0.4288, 0.5423], ["O", 0.6144, 0.6547, 0.9787], ["O", 0.0392, 0.224, 0.5816], ["O", 0.1197, 0.2703, 0.9082], ["O", 0.2301, 0.233, 0.5307], ["O", 0.3955, 0.4702, 0.6212], ["Ta", 0.1223, 0.888, 0.605], ["O", 0.4406, 0.8475, 0.5331], ["O", 0.4158, 0.923, 0.8157], ["O", 0.3448, 0.8222, 0.4478], ["O", 0.9849, 0.9462, 0.8458], ["O", 0.7101, 0.6838, 0.4565], ["O", 0.3833, 0.7387, 0.7669], ["Sr", 0.866, 0.8561, 0.5183], ["Ta", 0.2275, 0.419, 0.895], ["Ta", 0.0525, 0.97, 0.7976], ["O", 0.0556, 0.0634, 0.9108], ["Ta", 0.1456, 0.1367, 0.4887], ["Ta", 0.252, 0.7619, 0.9243], ["O", 0.4901, 0.0171, 0.4659]]}, "structure_after_r2scan": {"lattice_angstrom": [[11.336, 0.0, 0.0], [0.0, 11.336, 0.0], [0.0, 0.0, 34.222]], "sites_fractional": [["Ga", 0.9656, 0.9727, 0.4186], ["Ga", 0.2795, 0.2707, 0.4044], ["Ga", 0.9701, 0.4654, 0.4124], ["Ga", 0.245, 0.7429, 0.4081], ["Ga", 0.5472, 0.0495, 0.4172], ["Ga", 0.7491, 0.2472, 0.4086], ["Ga", 0.4739, 0.4819, 0.4169], ["Ga", 0.7651, 0.7611, 0.4132], ["As", 0.1227, 0.3755, 0.3715], ["As", 0.3916, 0.1236, 0.3711], ["As", 0.1203, 0.8822, 0.3748], ["As", 0.3777, 0.6208, 0.3718], ["As", 0.6226, 0.384, 0.3735], ["As", 0.8794, 0.1185, 0.3725], ["As", 0.6242, 0.8803, 0.3763], ["As", 0.8764, 0.6211, 0.3735], ["Ga", 0.0004, 0.2463, 0.3309], ["Ga", 0.2519, 0.0016, 0.3323], ["Ga", 0.0029, 0.7505, 0.3322], ["Ga", 0.2489, 0.5014, 0.3305], ["Ga", 0.5058, 0.2551, 0.3304], ["Ga", 0.7489, 0.9978, 0.3318], ["Ga", 0.5027, 0.7536, 0.3325], ["Ga", 0.7491, 0.5022, 0.3312], ["As", 0.125, 0.125, 0.2899], ["As", 0.375, 0.375, 0.2899], ["As", 0.125, 0.625, 0.2899], ["As", 0.375, 0.875, 0.2899], ["As", 0.625, 0.125, 0.2899], ["As", 0.875, 0.375, 0.2899], ["As", 0.625, 0.625, 0.2899], ["As", 0.875, 0.875, 0.2899], ["Ga", 0.0, 0.0, 0.2484], ["Ga", 0.25, 0.25, 0.2484], ["Ga", 0.0, 0.5, 0.2484], ["Ga", 0.25, 0.75, 0.2484], ["Ga", 0.5, 0.0, 0.2484], ["Ga", 0.75, 0.25, 0.2484], ["Ga", 0.5, 0.5, 0.2484], ["Ga", 0.75, 0.75, 0.2484], ["As", 0.125, 0.375, 0.207], ["As", 0.375, 0.125, 0.207], ["As", 0.125, 0.875, 0.207], ["As", 0.375, 0.625, 0.207], ["As", 0.625, 0.375, 0.207], ["As", 0.875, 0.125, 0.207], ["As", 0.625, 0.875, 0.207], ["As", 0.875, 0.625, 0.207], ["Ga", 0.0, 0.25, 0.1656], ["Ga", 0.25, 0.0, 0.1656], ["Ga", 0.0, 0.75, 0.1656], ["Ga", 0.25, 0.5, 0.1656], ["Ga", 0.5, 0.25, 0.1656], ["Ga", 0.75, 0.0, 0.1656], ["Ga", 0.5, 0.75, 0.1656], ["Ga", 0.75, 0.5, 0.1656], ["As", 0.125, 0.125, 0.1242], ["As", 0.375, 0.375, 0.1242], ["As", 0.125, 0.625, 0.1242], ["As", 0.375, 0.875, 0.1242], ["As", 0.625, 0.125, 0.1242], ["As", 0.875, 0.375, 0.1242], ["As", 0.625, 0.625, 0.1242], ["As", 0.875, 0.875, 0.1242], ["Ga", 0.9976, 0.0007, 0.0837], ["Ga", 0.2455, 0.2547, 0.0817], ["Ga", 0.9949, 0.5013, 0.081], ["Ga", 0.2522, 0.7472, 0.0832], ["Ga", 0.5002, 0.999, 0.0827], ["Ga", 0.7536, 0.2498, 0.0819], ["Ga", 0.4965, 0.4998, 0.0827], ["Ga", 0.7549, 0.7495, 0.084], ["As", 0.1178, 0.3782, 0.0375], ["As", 0.3669, 0.1234, 0.0416], ["As", 0.1243, 0.8746, 0.044], ["As", 0.3613, 0.6151, 0.0398], ["As", 0.6316, 0.3854, 0.0419], ["As", 0.8781, 0.1174, 0.0385], ["As", 0.6148, 0.8543, 0.0463], ["As", 0.8769, 0.6344, 0.0378], ["Ga", 0.0262, 0.2225, 0.998], ["Ga", 0.2394, 0.9896, 0.9991], ["Ga", 0.0138, 0.7577, 0.9974], ["Ga", 0.211, 0.5291, 0.9937], ["Ga", 0.5113, 0.2471, 0.0072], ["Ga", 0.7262, 0.9923, 0.008], ["Ga", 0.4824, 0.7254, 0.9949], ["Ga", 0.7112, 0.5485, 0.0012], ["O", 0.1848, 0.6549, 0.8264], ["O", 0.7857, 0.814, 0.6044], ["Ta", 0.9607, 0.9073, 0.9062], ["O", 0.8885, 0.2334, 0.6452], ["O", 0.0897, 0.5468, 0.7421], ["Ta", 0.647, 0.0249, 0.6796], ["O", 0.4335, 0.6722, 0.5922], ["O", 0.4374, 0.8908, 0.9866], ["O", 0.5423, 0.5106, 0.5447], ["O", 0.1498, 0.653, 0.4396], ["Ta", 0.1165, 0.606, 0.4899], ["Ta", 0.7266, 0.2832, 0.6356], ["Ta", 0.3054, 0.7441, 0.5654], ["O", 0.186, 0.5095, 0.6727], ["O", 0.167, 0.3256, 0.7581], ["Ta", 0.783, 0.4978, 0.9037], ["O", 0.6808, 0.9362, 0.956], ["O", 0.261, 0.8976, 0.5849], ["O", 0.9812, 0.2164, 0.8472], ["Ta", 0.5322, 0.523, 0.5992], ["O", 0.7273, 0.1771, 0.5908], ["Ta", 0.4894, 0.237, 0.9053], ["O", 0.7783, 0.4862, 0.9559], ["Ta", 0.8474, 0.8247, 0.6516], ["Ta", 0.2323, 0.4438, 0.7286], ["Ta", 0.207, 0.1247, 0.9209], ["O", 0.6465, 0.5702, 0.8808], ["Ta", 0.513, 0.5059, 0.8545], ["O", 0.6518, 0.1539, 0.4368], ["O", 0.7769, 0.7138, 0.6847], ["O", 0.6311, 0.1927, 0.6678], ["O", 0.0647, 0.7769, 0.8935], ["O", 0.0075, 0.8939, 0.5621], ["Ta", 0.2557, 0.3948, 0.6437], ["O", 0.6674, 0.7134, 0.5328], ["O", 0.5648, 0.5529, 0.7202], ["O", 0.442, 0.6476, 0.8308], ["O", 0.536, 0.208, 0.5316], ["Ta", 0.1181, 0.3426, 0.5437], ["O", 0.1839, 0.8653, 0.7949], ["O", 0.5664, 0.3525, 0.8761], ["O", 0.2389, 0.0364, 0.8743], ["O", 0.8639, 0.8637, 0.438], ["Ta", 0.0887, 0.2734, 0.8084], ["O", 0.5643, 0.9359, 0.6465], ["O", 0.0696, 0.4589, 0.8665], ["O", 0.8081, 0.9772, 0.6715], ["Ta", 0.0336, 0.1708, 0.6274], ["Sr", 0.4083, 0.361, 0.5049], ["O", 0.2197, 0.9112, 0.9484], ["O", 0.1627, 0.1303, 0.9772], ["O", 0.0062, 0.7922, 0.645], ["O", 0.3219, 0.3453, 0.6925], ["O", 0.7926, 0.2376, 0.5065], ["Ta", 0.8874, 0.3705, 0.4927], ["Ta", 0.3957, 0.9756, 0.8678], ["O", 0.5246, 0.9175, 0.903], ["Ta", 0.6956, 0.9773, 0.8926], ["O", 0.5114, 0.5317, 0.4673], ["Ta", 0.371, 0.9103, 0.4858], ["O", 0.0118, 0.0286, 0.4675], ["O", 0.3825, 0.0783, 0.935], ["O", 0.6237, 0.5943, 0.6404], ["O", 0.6701, 0.9852, 0.8415], ["Sr", 0.5902, 0.8554, 0.5797], ["O", 0.2242, 0.4369, 0.9495], ["O", 0.3713, 0.3666, 0.4342], ["O", 0.3068, 0.808, 0.8768], ["O", 0.1937, 0.462, 0.5135], ["O", 0.6394, 0.3893, 0.6049], ["O", 0.6252, 0.708, 0.7763], ["O", 0.9324, 0.917, 0.7663], ["O", 0.9337, 0.2507, 0.9555], ["O", 0.4951, 0.296, 0.9563], ["O", 0.3643, 0.4669, 0.8759], ["O", 0.9994, 0.6897, 0.51], ["O", 0.8366, 0.0731, 0.9012], ["O", 0.1386, 0.6723, 0.9729], ["O", 0.6144, 0.9874, 0.7289], ["O", 0.3518, 0.506, 0.7559], ["Ta", 0.643, 0.5947, 0.4972], ["O", 0.3729, 0.6999, 0.9498], ["O", 0.0278, 0.258, 0.4956], ["Ta", 0.9503, 0.5342, 0.7689], ["O", 0.185, 0.3951, 0.5914], ["O", 0.9037, 0.5996, 0.8924], ["O", 0.7517, 0.4162, 0.6716], ["O", 0.8189, 0.5457, 0.7357], ["O", 0.2363, 0.9938, 0.4991], ["O", 0.0982, 0.1163, 0.7882], ["O", 0.2107, 0.313, 0.8392], ["Sr", 0.7194, 0.8948, 0.7808], ["O", 0.3141, 0.2604, 0.9058], ["Ta", 0.5204, 0.9995, 0.9581], ["O", 0.1914, 0.6004, 0.8998], ["O", 0.9561, 0.6305, 0.8136], ["Ta", 0.5015, 0.6111, 0.7713], ["O", 0.611, 0.1228, 0.9165], ["O", 0.8309, 0.3454, 0.8897], ["O", 0.9625, 0.3855, 0.7897], ["O", 0.5938, 0.1019, 0.9965], ["O", 0.154, 0.2539, 0.6504], ["O", 0.25, 0.691, 0.5168], ["Ta", 0.9361, 0.2135, 0.9019], ["O", 0.7618, 0.4796, 0.5012], ["O", 0.0022, 0.4859, 0.4655], ["O", 0.2012, 0.1724, 0.4396], ["O", 0.0725, 0.0127, 0.632], ["O", 0.4559, 0.1252, 0.8606], ["O", 0.958, 0.8584, 0.9585], ["O", 0.6907, 0.9926, 0.5333], ["Ta", 0.0561, 0.624, 0.8626], ["Ta", 0.7015, 0.5619, 0.6912], ["Ta", 0.6828, 0.153, 0.5376], ["Ta", 0.3076, 0.7646, 0.8153], ["O", 0.553, 0.4725, 0.8031], ["O", 0.1656, 0.7025, 0.5923], ["O", 0.808, 0.8499, 0.8937], ["O", 0.86, 0.3492, 0.4346], ["O", 0.9653, 0.4192, 0.5404], ["O", 0.6085, 0.6449, 0.9779], ["O", 0.0401, 0.2063, 0.5762], ["O", 0.1087, 0.2634, 0.9087], ["O", 0.2272, 0.2253, 0.5242], ["O", 0.4041, 0.4399, 0.6197], ["Ta", 0.0998, 0.8627, 0.602], ["O", 0.4248, 0.8399, 0.5324], ["O", 0.4102, 0.9096, 0.8193], ["O", 0.3418, 0.8116, 0.4451], ["O", 0.9849, 0.9413, 0.8476], ["O", 0.7041, 0.6805, 0.4554], ["O", 0.3758, 0.7281, 0.7665], ["Sr", 0.8519, 0.8437, 0.5116], ["Ta", 0.2157, 0.4132, 0.8956], ["Ta", 0.0489, 0.9602, 0.7989], ["O", 0.0436, 0.0599, 0.914], ["Ta", 0.1351, 0.1266, 0.4843], ["Ta", 0.2392, 0.751, 0.9275], ["O", 0.4803, 0.0097, 0.4652]]}, "definitions": "The barrier for holes is the channel's valence edge less the insulator's, and that for electrons is the insulator's conduction edge less the channel's. By our own rule, the glass's valence edge passes over one filled level for every 20 anions, which in oxides usually puts it 0.2 to 0.7 eV under the highest, and with nitrogen can put it further. Its conduction edge passes over up to as many empty levels that are spread over fewer than ten atoms.", "run_times": ["r²SCAN and HSE06 on the channel's crystal in our DFT code (8 atoms): 46 s on 16 vCPUs (Intel Xeon).", "melt, quench and vibrations of the glass with PET-MAD, 6 runs (97 atoms): 2,061 to 2,220 s each on 4 vCPUs (AMD EPYC).", "r²SCAN relaxation of the glass in our DFT code, 6 runs (97 atoms): 237 to 556 s each on 16 vCPUs (AMD EPYC, Intel Xeon).", "levels of the glass in our DFT code, once with HSE06 and twice with dielectric-dependent PBE0, 6 runs (97 atoms): 220 to 418 s each on 16 vCPUs (AMD EPYC, Intel Xeon).", "melt and quench of the insulator on the channel with PET-MAD, 10 runs (227 atoms): 499 to 1,467 s each on 16 vCPUs (AMD EPYC, Intel Xeon).", "r²SCAN relaxation of the stack in our DFT code, 10 runs (227 atoms): 198 to 867 s each on 16 vCPUs (Intel Xeon)."]}